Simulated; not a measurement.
{"formula": "C16H13CuIN2P", "space_group": "P-1", "property": "refractive index and optical absorption", "method": {"name": "r²SCAN+rVV10 by independent particles, moved to HSE06's gap, without excitons, local fields, phonons or spin–orbit coupling", "program": "dft", "known_error": "In our tests on three crystals of molecules or rare-gas atoms the refractive index was 6 to 9% too high, partly because their relaxed cells are denser than the measured ones."}, "notes": ["Local fields, which are strong in a molecule or a molecular ion, would lower the index most along its bonds, and can halve the birefringence. If p, d or f levels of I form a band edge, spin–orbit coupling mixes them, which can brighten a weak or forbidden transition, though not one that parity forbids, and can shrink the spread between polarisations.", "The onsets rest on HSE06's gap, which is too narrow in such crystals, and leave out excitons, which lower a real edge and so take back much of that error, or reverse it. In our two tests, that gap lay 0.3 and 0.4 eV above the measured edge of absorption.", "Coordinates of k are in the reciprocal axes of the conventional cell.", "The remaining notes are on the crystal's structure and ground state.", "r²SCAN binds monovalent Cu in halides too weakly against divalent Cu and the metal, by 0.3 to 0.5 eV for each Cu atom in our tests against measurement. So it makes the real CuCl, CuBr and CuI unstable, and halides with less Cu too stable.", "r²SCAN+rVV10 puts Cu's and Ag's filled d levels too high, so such a compound's gap is typically 0.6 to 1.1 eV too narrow, and can close."], "caution": "Some of these results are doubtful; see the notes after them.", "values": {"refractive_index_at_long_wavelengths": 1.92, "electronic_permittivity": 3.68, "refractive_index_at_589_nm": 2.01, "refractive_index_at_589_nm_by_polarisation": {"at 42° from b": 1.91, "at 34° from a": 2.02, "at 29° from c": 2.08}, "birefringence_at_long_wavelengths": 0.167, "birefringence_at_589_nm": 0.176, "abbe_number": 12, "onset_of_direct_absorption_at_1_per_μm_eV": 3.11, "onset_above_band_gap_eV": 0.02, "onset_of_direct_absorption_at_10_per_μm_eV": 3.36, "direct_absorption_at_589_nm_per_μm": 0, "efficiency_of_an_ideal_solar_cell_0.5_μm_thick_by_direct_absorption_percent": 3.3}, "structure": {"cell": {"a": 9.046, "b": 9.352, "c": 9.573, "alpha": 89.87, "beta": 91.87, "gamma": 110.76}, "sites": [["N", "2i", 0.0348, 0.2584, 0.0133], ["N", "2i", 0.1797, 0.6018, 0.8289], ["H", "2i", 0.0926, 0.0517, 0.6818], ["H", "2i", 0.115, 0.8336, 0.3148], ["H", "2i", 0.1512, 0.5378, 0.6209], ["H", "2i", 0.2057, 0.1931, 0.1114], ["H", "2i", 0.2573, 0.0629, 0.9002], ["H", "2i", 0.2905, 0.9661, 0.5571], ["H", "2i", 0.3542, 0.5913, 0.3623], ["H", "2i", 0.3933, 0.8633, 0.7608], ["H", "2i", 0.3823, 0.968, 0.0943], ["H", "2i", 0.4137, 0.2385, 0.496], ["H", "2i", 0.4173, 0.5201, 0.6053], ["H", "2i", 0.3956, 0.4019, 0.1865], ["H", "2i", 0.4912, 0.3251, 0.967], ["Cu", "2i", 0.0479, 0.4103, 0.1678], ["C", "2i", 0.0409, 0.8285, 0.2225], ["C", "2i", 0.0758, 0.1076, 0.7756], ["C", "2i", 0.0582, 0.7532, 0.1019], ["C", "2i", 0.1411, 0.1883, 0.013], ["C", "2i", 0.1671, 0.1143, 0.8966], ["C", "2i", 0.2334, 0.5648, 0.7104], ["C", "2i", 0.2766, 0.6384, 0.9437], ["C", "2i", 0.3551, 0.7676, 0.2183], ["C", "2i", 0.3898, 0.041, 0.6197], ["C", "2i", 0.3833, 0.5582, 0.7018], ["C", "2i", 0.4122, 0.7104, 0.3346], ["C", "2i", 0.4323, 0.6428, 0.9401], ["C", "2i", 0.4264, 0.9221, 0.1841], ["C", "2i", 0.4473, 0.9829, 0.7347], ["C", "2i", 0.4597, 0.1941, 0.5853], ["C", "2i", 0.4853, 0.5998, 0.8182], ["P", "2i", 0.1889, 0.6416, 0.1133], ["I", "2i", 0.1038, 0.2881, 0.3963]], "relaxed_in": "r²SCAN+rVV10", "starting_structure": "a measured one from the Crystallography Open Database"}, "ground_state": {"method": "r²SCAN+rVV10", "program": "dft", "energy_above_hull_meV_per_atom": 213, "magnetic_order": "none"}, "notes_on_the_results": {"notes": ["Every transition is moved up by 0.97 eV, which makes the least direct gap 3.11 eV, as in HSE06. That is also its band gap, to within 0.02 eV.", "The transition across r²SCAN+rVV10's least direct gap, at the zone-boundary point k = (0.5, −0.5, 0), is weak: its Kane energy 2|p|²/m is 0.04 eV, as a mean over polarisations. The first transition at that point whose mean Kane energy is 1 eV or more lies 2.47 eV higher.", "Some polarisation reaches 1 per μm at 3.11 eV, and at 3.29 eV all of them do, a spread of 0.18 eV. The first polarisation lies at 43° from a and the last at 44° from b, 64° apart.", "Up to 10 eV, the mean ε₂, smoothed by 0.1 eV, has peaks of 2.5 at 4.1 eV and 5.4 at 6.6 eV.", "Sunlight (AM1.5G) offers 1.4 mA/cm² above the band gap of 3.09 eV, of which a film 500 nm thick on a mirror, with no reflection at its front, absorbs 1.3. With only the radiative loss of a perfect absorber with that gap, a film's efficiency would be 3.3%.", "Spin–orbit coupling, which is left out, narrows the least direct gap by 0.10 eV, and may move the onsets by as much."]}, "run_times": {"this_property": ["HSE06 single point with band energies (68 atoms, 12 k-points, bands at 6 k-points): 58 s on 32 vCPUs (Intel Xeon).", "r²SCAN+rVV10 single point with independent-particle optics (68 atoms, 3×3×3 k-mesh, 303 bands, k·p interpolation between the k-points): 70 s on 16 vCPUs (Intel Xeon).", "r²SCAN+rVV10 single point with independent-particle optics (68 atoms, 3×3×3 k-mesh, 1 k-point for the optics, 90 empty bands): 84 s on 16 vCPUs (Intel Xeon).", "Together these used 72 vCPU-minutes."]}}